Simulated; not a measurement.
{"formula": "Ag2BeGeO4", "space_group": "I-4", "property": "Raman spectrum", "method": {"name": "harmonic modes at Γ, from force constants, Born charges and Raman tensors by perturbation theory in r²SCAN, with Placzek's formula for a powder's areas at 532 nm and 300 K, off resonance", "program": "The DFT code, with our own scripts for the modes, their symmetries and their areas", "known_error": "In our tests on 40 insulators, half of 110 measured Raman lines were met within 1.4%, and nine in ten within 7%; the line of largest area was the one that is measured strongest in 8 of 10 crystals (whose spectra we took from memory), and no efficiency was set against a measured one."}, "notes": ["Strongest means of largest area. Widths aren't calculated, and a narrow line may stand taller.", "Only a few kinds of bond are examined in naming a mode's motion, so it may also stretch others.", "Stability away from Γ wasn't calculated.", "The remaining notes are on the crystal's structure and ground state.", "r²SCAN puts Cu's and Ag's filled d levels too high, so such a compound's gap is typically 0.8 to 1.5 eV too narrow, and can close."], "caution": "Some of these results are doubtful; see the notes after them.", "values": {"lines_allowed_by_symmetry": 15, "strongest_line_cm-1": 809, "strongest_line_percent_of_area": 59, "strongest_line_efficiency_1e-9_per_cm_per_sr": 310, "total_efficiency_1e-9_per_cm_per_sr": 520, "lines": [{"frequency_cm-1": 65, "symmetry": "E", "area_percent_of_strongest": "<1", "kinetic_energy_and_motion": "Ag 88%"}, {"frequency_cm-1": 68, "symmetry": "B", "area_percent_of_strongest": 4, "kinetic_energy_and_motion": "Ag 95%"}, {"frequency_cm-1": 87, "symmetry": "B", "area_percent_of_strongest": 13, "kinetic_energy_and_motion": "Ag 45%, Ge 28%, O 24%"}, {"frequency_cm-1": 145, "symmetry": "E", "area_percent_of_strongest": 2, "kinetic_energy_and_motion": "Ag 40%, Ge 35%, O 22%"}, {"frequency_cm-1": 238, "symmetry": "E", "area_percent_of_strongest": 1, "kinetic_energy_and_motion": "O 86%"}, {"frequency_cm-1": 324, "symmetry": "B", "area_percent_of_strongest": 1, "kinetic_energy_and_motion": "O 70%, Ge 30%"}, {"frequency_cm-1": 340, "symmetry": "A", "area_percent_of_strongest": 8, "kinetic_energy_and_motion": "O 100%"}, {"frequency_cm-1": 382, "symmetry": "E", "area_percent_of_strongest": 3, "kinetic_energy_and_motion": "O 66%, Ge 25%"}, {"frequency_cm-1": 424, "symmetry": "A", "area_percent_of_strongest": 13, "kinetic_energy_and_motion": "O 100%"}, {"frequency_cm-1": 433, "symmetry": "B", "area_percent_of_strongest": 5, "kinetic_energy_and_motion": "O 97%"}, {"frequency_cm-1": 609, "symmetry": "B", "area_percent_of_strongest": 6, "kinetic_energy_and_motion": "Be 75%"}, {"frequency_cm-1": 642, "symmetry": "E", "area_percent_of_strongest": 4, "kinetic_energy_and_motion": "Be 71%, O 21%; stretches Be–O"}, {"frequency_cm-1": 753, "symmetry": "B", "area_percent_of_strongest": 3, "kinetic_energy_and_motion": "O 76%, Be 17%; stretches Ge–O and Be–O"}, {"frequency_cm-1": 763, "symmetry": "E", "area_percent_of_strongest": 4, "kinetic_energy_and_motion": "O 76%, Be 15%; stretches Ge–O and Be–O"}, {"frequency_cm-1": 809, "symmetry": "A", "area_percent_of_strongest": 100, "kinetic_energy_and_motion": "O 100%; stretches Ge–O"}], "optical_modes_by_where_symmetry_allows_them": {"Raman": "3A", "Raman and infrared": "6B + 6E"}, "mean_electronic_permittivity": 4.34}, "structure": {"cell": {"a": 4.955, "c": 7.67}, "sites": [["Ag", "2a", 0, 0, 0], ["Ag", "2c", 0, 0.5, 0.25], ["Be", "2b", 0, 0, 0.5], ["Ge", "2d", 0, 0.5, 0.75], ["O", "8g", 0.134, 0.2408, 0.6194]], "relaxed_in": "r²SCAN", "starting_structure": "a calculated one from the Alexandria database"}, "ground_state": {"method": "r²SCAN", "program": "dft", "energy_above_hull_meV_per_atom": 19, "magnetic_order": "none"}, "notes_on_the_results": {"notes": ["In the vibration at 809 cm⁻¹, with the largest move of an atom taken as 0.1 Å, the first-order changes of length include +0.09 Å for Be–O (1.64 Å long), −0.10 Å for Ge–O (1.76 Å long) and −0.01 to +0.02 Å for Ag–O (2.39 to 2.40 Å long).", "With a least direct gap of only 1.32 eV in r²SCAN, the Raman strengths are rough, and in our test a gap of 1.2 eV gave ZnO the wrong strongest line. They grow fast as a gap narrows, so any error in the gap shows in them, and a laser of 2.33 eV that is near the real gap, or above it, gives other strengths, by resonance.", "Polar modes are given at their transverse frequencies, with only the Raman area that is scattered within about 15 cm⁻¹ of those. Their longitudinal and oblique waves scatter at other frequencies, up to 849 cm⁻¹, and are left out of the lines, the total and the shares."]}, "run_times": {"this_property": ["r²SCAN DFPT Γ-point phonons, permittivity and Born charges with their ground state (8 atoms, 245 k-points, further k-points of its own for the field's response): 74 s on 4 vCPUs (AMD EPYC 9R45).", "r²SCAN DFPT Raman tensors and χ⁽²⁾ with their ground state (8 atoms, 5×5×5 k-mesh, 8×8×8 k-mesh for the density and further k-points of its own for the field's response): 2.2 min on 16 vCPUs (AMD EPYC).", "Together these used 40 vCPU-minutes."]}}